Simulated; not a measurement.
{"formula": "RuAl", "space_group": "Pm-3m", "property": "pair of antisites", "of": {"defect": "Al and Ru on each other's sites", "charge": 0}, "method": {"name": "r²SCAN supercell, relaxed in a fixed cell", "program": "dft", "known_error": "It wasn't checked against measurement; in seven tests a larger cell changed it by up to 0.34 eV, and may change it by more where the two atoms aren't neighbours or leave their sites."}, "notes": ["Two nearby atoms of unlike elements, from among Al and Ru, were exchanged in a supercell of 64 atoms that repeats every 10.3 Å, and all atoms were relaxed in the fixed cell."], "structure": {"cell": {"a": 2.982}, "sites": [["Ru", "1a", 0, 0, 0], ["Al", "1b", 0.5, 0.5, 0.5]], "relaxed_in": "r²SCAN", "starting_structure": "a measured one from the Crystallography Open Database"}, "values": {"energy_to_exchange_two_nearby_atoms_eV": 2.05}, "ground_state": {"method": "r²SCAN", "program": "dft", "energy_above_hull_meV_per_atom": 0, "magnetic_order": "none"}, "notes_on_the_results": {"notes": ["The pair is Al–Ru (2.58 Å), whose exchange takes 2.05 eV.", "The mean distance to the atoms that were nearest to each site goes from 2.58 to 2.58 Å with Ru on Al's site and from 2.58 to 2.67 Å with Al on Ru's site.", "The exchanged atoms' moments: Ru +1.3 μB, against +0.0 on its own site. Each is counted in a sphere whose size follows the atom's shortest bond, so part of a change can come from that. It has a moment of 2.40 μB.", "A learned potential (PET-OMat) gave DFT its first guess, and found no other low minimum by pushing the atoms around this pair, leaving aside any in which it goes back."]}, "run_times": {"this_property": ["The learned potential PET-OMat, relaxations of a supercell with an antisite pair (64 atoms, 1 defect position): 18 s on 16 vCPUs (AMD EPYC).", "r²SCAN relaxation in a fixed cell, 3 runs (64 atoms, 3×3×3 k-mesh): from 94 s (5 steps) to 9.1 min (spin-polarised, 5 steps) on 16 vCPUs, summing to 13 min.", "r²SCAN single point, 2 runs (64 atoms, spin-polarised): 2.8 min (3×3×3 k-mesh) and 14 min (6×6×6 k-mesh) on 16 vCPUs (AMD EPYC).", "r²SCAN single point, 2 runs (2 atoms): 1 s (864 k-points) and 2 s (6,912 k-points) on 4 vCPUs (AMD EPYC).", "Together these used 8.1 vCPU-hours.", "Its runs, timed or not, include those on the perfect crystal."]}}